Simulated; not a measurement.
{"formula": "Ba3Sr4O7", "space_group": "Immm", "property": "point defect", "of": {"defect": "Ba vacancy", "site": ["Ba", "4i", 0, 0, 0.1451]}, "method": {"name": "HSE06 supercell at one k-point, with the atoms held where r²SCAN left them after a search in PBEsol, and corrected for its size", "program": "VASP 6.6.1, with our DFT code for the band gap and the permittivities, and pydefect 0.10.1 for the correction", "known_error": "This sort of defect wasn't checked systematically, but donors' levels deeper than 0.1 eV were 0.3 eV from measured ones on average, and anion vacancies' 0.5 eV; it binds localised holes less deeply than our study in r²SCAN, by up to 2 eV in the widest gaps."}, "notes": ["At a charge of 0 or above, the vacancy's holes can bond the anions around it in many ways. So further starting structures brought those anions together, or moved one towards the empty site. The most promising new structures, if any, were also relaxed in r²SCAN, and count where it finds them clearly lower. A still lower one isn't ruled out.", "Only the nearest neighbours are listed, so longer bonds may be left out.", "The remaining notes are on the crystal's structure and ground state.", "The gap in r²SCAN is typically 20 to 30% too narrow, by our tests."], "caution": "Some of these results are doubtful; see the notes after them.", "structure": {"cell": {"a": 3.763, "b": 5.336, "c": 26.466}, "sites": [["Ba", "2a", 0, 0, 0], ["Ba", "4i", 0, 0, 0.1451], ["Sr", "4i", 0, 0, 0.2852], ["Sr", "4i", 0, 0, 0.4282], ["O", "2d", 0.5, 0, 0.5], ["O", "4j", 0.5, 0, 0.0735], ["O", "4j", 0.5, 0, 0.2221], ["O", "4j", 0.5, 0, 0.3597]], "relaxed_in": "r²SCAN", "starting_structure": "a calculated one from the Materials Project"}, "values": {"host_band_gap_eV": 3.86, "stable_charges": null, "transition_levels": [{"charges": "+1/0", "above_valence_band_eV": null, "below_conduction_band_eV": null}, {"charges": "0/-2", "above_valence_band_eV": null, "below_conduction_band_eV": null}]}, "ground_state": {"method": "r²SCAN", "program": "our DFT code", "energy_above_hull_meV_per_atom": 36, "magnetic_order": "none"}, "notes_on_the_results": {"notes": ["Charges from +2 to −2 were calculated, in a supercell of 84 atoms whose images lie 11.3 Å apart. There, at one mean-value k-point, away from Γ, VASP relaxed 18 defect structures with PBEsol, and then, with r²SCAN, the best at each charge that the defect held. A relaxation stops, often at its first step in the second functional, once it is predicted to gain under 4 meV more in the first or 8 meV in the second, and that gain is counted. One that runs out of steps may have up to 50 meV left. The size correction (after Kumagai and Oba) uses a static permittivity of 28 to 43 by axis. Of two sites it is on the one that is lowest at a charge of −2, by 0.16 eV in PBEsol. Its other charges were started only there, and on another site its levels may differ.", "VASP then ran HSE06 on five of the defect's structures and on the perfect cell, with the atoms held. Those are the states that were stable in r²SCAN or might become so, and the hybrid hasn't tested any other charge. The valence-band top is the perfect cell's highest level, moved by r²SCAN's step from its k-point to the true top, and the gap of 3.9 eV is HSE06's by our DFT code.", "As the Fermi level rises through the gap, the defect's charge seems to go from +1 to 0, then −2. (+1/0) isn't settled, and came out 0.11 eV above the valence-band top and 3.75 eV below the conduction-band bottom. (0/−2) isn't settled: at a charge of −1, the study in r²SCAN, with self-interaction taken out, traps its hole, and the hybrid binds it less than that study does, and by under 0.6 eV if at all, on a structure from that study. Whatever that state's energy, the charges 0 and −2 cross 0.54 eV above the valence-band top and 3.32 eV below the conduction-band bottom. The charge of 0 may not be stable at all, since the state at a charge of −1 may lie lower.", "Counting from the valence-band top, the study from r²SCAN's energies, in the same gap, has (0/−1) unsettled at 0.09 eV; (−1/−2) at 0.87 eV. That study's energy at a charge of −1 isn't plain r²SCAN's, whose self-interaction tends to spread a carrier. The trapped hole's energy is taken from its orbital, as calculated in the same structure without that carrier.", "At a charge of −2, its 6 nearest O (at first 2.67 to 2.77 Å away) move about 0.15 Å outwards. At a charge of 0, one O atom nearby moves 2.4 Å, and then has 1 O at 1.51 Å. At a charge of +1, with one unpaired electron and 50% of the atoms' spin on one O, one O atom nearby moves 2.5 Å, and then has 1 O at 1.50 Å.", "At a charge of +1, HSE06 leaves a force of 0.9 eV/Å, net of any in the perfect cell, on an atom, so that state might gain up to some tenths of an eV by relaxing. With self-interaction taken out, the study in r²SCAN traps a hole 0.87 eV from the valence-band top, at a charge of −1. Methods can differ by half an eV or more on such a carrier, even on one structure.", "These further numbers aren't settled. A state at a charge of −1 isn't counted, since a carrier is bound less than in r²SCAN with its self-interaction taken out. If it is counted, then by HSE06's own states, at +1, 0, −1 and −2, the metastable (−1/−2) lies 0.52 eV above the valence-band top.", "The study in r²SCAN has these doubts, which the hybrid hasn't tested. With the Fermi level at the valence-band top, Sr on Ba's site and a distant vacancy of Sr together cost 1.3 eV less, so there this vacancy may turn into such a pair.", "HSE06 often makes so wide a gap too narrow, by a few tenths of an eV or, in the widest, by over 2 eV, so levels may lie further from one edge or both than is given, and one just inside the true gap may be missed."]}, "run_times": {"this_property": ["Our DFT code, r²SCAN single point (14 atoms, 48 k-points): 7 s on 4 vCPUs (Intel Xeon 6975P-C).", "Our DFT code, HSE06 single point with band energies (14 atoms, 49 k-points, bands at 3 k-points): 86 s on 16 vCPUs (AMD EPYC).", "Our DFT code, r²SCAN single point with band energies (14 atoms, 120 k-points, bands at 4 k-points): 12 s on 4 vCPUs (Intel Xeon 6975P-C).", "Our DFT code, r²SCAN DFPT Γ-point phonons, permittivity and Born charges with their ground state (14 atoms, 49 k-points, further k-points of its own for the field's response): 91 s on 4 vCPUs (Intel Xeon 6975P-C).", "pydefect, finite-size charge corrections, 26 runs: 2 to 10 s each on 4 vCPUs, summing to 99 s.", "Its runs, timed or not, include those on the perfect crystal, and the semilocal search for the defect's structures."]}}